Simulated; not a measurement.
{"formula": "Nb4AlC3", "space_group": "P6_3/mmc", "property": "relaxed structure and ground state", "method": {"name": "vdW-DF-cx", "program": "VASP 6.6.1", "in_general": "The crystal is relaxed with density functional theory in VASP, a plane-wave PAW code, using vdW-DF-cx, a nonlocal van der Waals functional, with spin. DFT starts from a learned potential's guess (PET-MAD or PET-OMat) where that lies near the starting structure, and from the starting structure too where the guess goes far. A few collinear magnetic orders are tried wherever a moment survives, and the relaxation keeps the starting symmetry unless such an order lowers it. All this is at 0 K, for perfectly ordered crystals, without zero-point energy, spin–orbit coupling or a Hubbard U. VASP gives the energies, forces and stresses, and our own optimiser moves the atoms and the cell, with the stress corrected for the finite cutoff."}, "values": {"volume_Å3_per_atom": 12.82, "density_g_per_cm3": 7.04, "formation_energy_eV_per_atom": -0.66, "band_gap_eV": 0.0, "magnetic_order": "none"}, "structure": {"cell": {"a": 3.128, "c": 24.194}, "sites": [["Nb", "4e", 0, 0, 0.157], ["Nb", "4f", "1/3", "2/3", 0.055], ["Al", "2c", "1/3", "2/3", 0.25], ["C", "2a", 0, 0, 0], ["C", "4f", "1/3", "2/3", 0.6083]], "relaxed_in": "vdW-DF-cx", "starting_structure": "a calculated one from the Materials Project", "before_relaxation": {"space_group": "P6_3/mmc", "cell": {"a": 3.16, "c": 24.365}, "sites": [["Nb", "4e", 0, 0, 0.1572], ["Nb", "4f", "1/3", "2/3", 0.0552], ["Al", "2c", "1/3", "2/3", 0.25], ["C", "2a", 0, 0, 0], ["C", "4f", "1/3", "2/3", 0.6087]]}}, "notes_on_the_results": {"notes": ["Relaxed Nb₄AlC₃: space group P6_3/mmc, 16 atoms in the primitive cell, 12.82 Å³ per atom, 7.04 g/cm³", "Neighbours: Nb1 has 3 C at 2.16 Å, 3 Al at 2.89 Å and 9 Nb (3 at 3.06 and 6 at 3.13 Å). Nb2 has 6 C (3 at 2.22 and 3 at 2.24 Å) and 12 Nb (3 at 3.06, 6 at 3.13 and 3 at 3.22 Å) [NbC₆ octahedron]. Al has 6 Nb at 2.89 Å and 6 Al at 3.13 Å [anticuboctahedron]. C1 has 6 Nb at 2.24 Å. C2 has 6 Nb (3 at 2.16 and 3 at 2.22 Å).", "Formation energy: −0.660 eV per atom, from bcc Nb (space group Im-3m), fcc Al (space group Fm-3m) and graphite (space group P6_3/mmc).", "Magnetism: no moments. No lower state came from starting with parallel spins.", "Band gap (vdW-DF-cx): none, so it is a metal. Its electrons could fill whole bands, but these overlap the next by at least 1.43 eV. The density of states at the Fermi level, averaged over about 0.1 eV, is 0.28 per eV per atom."]}, "run_times": {"this_calculation": ["VASP, vdW-DF-cx single point, 4 runs (16 atoms): from 55 s (200 k-points, light settings) to 2.8 min (200 k-points, spin-polarised, light settings) on 32 vCPUs (AMD EPYC), summing to 7.0 min.", "The learned potential PET-OMat, finite-difference Hessian to precondition DFT's relaxation (16 atoms): 10 s on 4 vCPUs (AMD EPYC).", "VASP, vdW-DF-cx relaxation (16 atoms, 200 k-points, 4 steps): 4.4 min on 32 vCPUs (AMD EPYC).", "VASP, vdW-DF-cx single point with band energies (16 atoms, 338 k-points, bands at 90 k-points): 3.5 min on 32 vCPUs (AMD EPYC).", "Together these used 8.0 vCPU-hours."]}}